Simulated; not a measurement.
{"material": "amorphous Al₇₂Ta₂₈ oxide", "nominal_atomic_percent": {"Al": 25.9, "O": 64.03, "Ta": 10.07}, "how_its_cells_were_made": "The learned potential PET-MAD-S 1.6 cooled 6 melts of about 100 atoms (starting temperature 3800 to 4300 K) at 83 to 95 K/ps, with its pressure corrected to DFT's, to 45% of their starting temperature, and then to 300 K in a few ps. VASP, in r²SCAN+rVV10 without spin, then relaxed each glass's atoms and volume at 0 K. Springs kept the hot anions from pairing. So fast a quench leaves more disorder than a real glass has, and the composition may really crystallise or unmix.", "cells": 6, "density": {"method": "The volume that VASP's r²SCAN+rVV10 gave after the learned potential's quench.", "known_error": "It was 4% from the measured density (root mean square) in 45 oxide glasses and dense films.", "g_per_cm3": 4.9}, "thermal_conductivity": {"method": "Calculated by the harmonic theory of Allen and Feldman, in r²SCAN+rVV10 without spin, by our plane-wave PAW DFT code. That relaxed each cell's atoms again at its volume, to 0.003 eV/Å, and found its force constants by perturbation theory, at 500 eV and Γ. They were interpolated to 4×4×4 wavevectors, with the long-ranged forces of the Born charges. A mode's diffusivity sums its couplings to the others by the heat flux, and we gave that sum's delta function a Gaussian's standard deviation of 1.4 meV, which is four spacings of the lower half of the modes. The modes have Bose–Einstein statistics, and the structure is frozen at every temperature. Anharmonicity, the long free paths of sound waves, any electrons' heat and a film's interfaces are left out.", "known_error": "It usually reads low, and it failed its check on films. For about 55 bulk oxide glasses at room temperature, it gave a median 0.8 of the measured value, and 0.65 to 1.1 for eight in ten. About a quarter of those were measured as diffusivities, which we multiplied by our own heat capacities. For 19 oxide and nitride films the median was 0.8 too, but that range was 0.5 to 1.6, and it predicted the changes between one laboratory's films no better than assuming none. In–Zn and In–Ga–Zn oxides read 0.45 to 0.75, and no oxide of Hf or Zr could be checked. Other temperatures are nearly unchecked, and the cold values can be much lower still, as Si₃N₄'s was at 100 K.", "numerical_tests": "In tests on three to fourteen oxide cells each, other k-points, a higher cutoff or HSE06 moved the value at 300 K by under 2%. Twice the atoms moved Al₂O₃'s by 2%, and SiO₂'s by −1 ± 8%. VASP's force constants, with our own sum, agreed within 3% in two cells.", "cautions": ["Some of these results are doubtful; see the notes after them."], "at_300_k_w_per_m_k": 0.93, "its_standard_error_over_the_cells": 0.02, "by_cell_at_300_k_w_per_m_k": {"1": 1.0, "2": 0.946, "3": 0.874, "4": 0.964, "5": 0.907, "6": 0.887}, "thermal_diffusivity_at_300_k_mm2_per_s": 0.399, "by_temperature_w_per_m_k": {"100 K": 0.396, "150 K": 0.591, "200 K": 0.739, "250 K": 0.848, "300 K": 0.93, "400 K": 1.04, "500 K": 1.1, "600 K": 1.14}, "notes_on_the_results": {"cautions": ["In cell 6, some interpolated modes away from Γ are imaginary, and are left out.", "In cell 6, halving or doubling the Gaussian changes the value at 100 K by 12%."]}}, "minimum_thermal_conductivity": {"method": "Cahill and Pohl's formula, for comparison, with the speeds of sound from Voigt's averages of VASP's r²SCAN+rVV10 elastic constants. For those a learned potential proposed how the ions follow a strain.", "known_error": "For about 75 oxides and nitrides, the value at 300 K was a median 1.0 times the measured one, and 0.7 to 1.6 for eight in ten. Such cells' Young's moduli average about a fifth under the measured ones, so the speeds are probably a tenth low.", "longitudinal_and_transverse_speeds_km_per_s": [5.47, 3.08], "at_300_k_w_per_m_k": 1.1, "at_high_temperature_w_per_m_k": 1.2}, "thermodynamics": {"method": "Our harmonic sums over the same r²SCAN+rVV10 modes of our DFT code, at constant volume.", "known_error": "They weren't checked against measurements. They leave out anharmonicity, expansion, the glass transition and the configurational entropy.", "heat_capacity_j_per_g_k": {"100 K": 0.165, "150 K": 0.265, "200 K": 0.351, "250 K": 0.42, "300 K": 0.475, "400 K": 0.55, "500 K": 0.596, "600 K": 0.625}, "vibrational_entropy_at_300_k_j_per_k_and_mole_of_atoms": 15.8, "zero_point_energy_mev_per_atom": 84.8}, "vibrations": {"method": "Our sums over the same harmonic r²SCAN+rVV10 modes and Allen–Feldman diffusivities of our DFT code, with the cells pooled. A participation ratio is 1 where all atoms share a mode's energy equally.", "known_error": "They weren't checked against measurements. In four cells of various glasses, VASP's wavenumbers agreed within about 5 cm⁻¹ (root mean square). So small a cell describes the lowest band poorly, and overstates a localised mode's participation ratio.", "columns": ["per cent of the modes", "their mean diffusivity in mm²/s", "per cent of the conductivity at 300 K", "their mean participation ratio at Γ", "per cent of the infrared intensity at Γ, by the Born charges of every cell"], "by_wavenumber_per_cm": {"0 to 100": [6.1, 0.624, 14.1, 0.16, 0.5], "100 to 200": [12.6, 0.455, 20.3, 0.35, 2.3], "200 to 300": [15.0, 0.469, 23.2, 0.46, 6.5], "300 to 400": [13.8, 0.412, 16.9, 0.45, 9.5], "400 to 500": [11.7, 0.337, 10.1, 0.39, 10.4], "500 to 600": [10.6, 0.26, 6.0, 0.34, 14.4], "600 to 700": [9.5, 0.226, 3.8, 0.28, 20.0], "700 to 800": [8.1, 0.244, 2.8, 0.23, 18.2], "800 to 900": [6.8, 0.274, 2.0, 0.21, 10.8], "900 to 1000": [4.4, 0.213, 0.8, 0.12, 5.7], "1000 to 1100": [1.4, 0.105, 0.1, 0.05, 1.8]}}, "dielectric_response": {"method": "Perturbation theory in r²SCAN+rVV10 by our DFT code, on a shifted 2×2×2 mesh, with the ions' part from the harmonic modes at Γ. One soft mode can dominate that part in a cell, so these are medians over every cell.", "known_error": "These weren't themselves checked against measurements. In 356 oxide cells both constants were a median 2% above those of a method in VASP, whose static constant erred by about 25% against measured oxides. That one was 1.6 to 1.8 times too high for five of nine films with much La or Zr, and only 0.4 to 0.6 of the four highest measured constants, those of Nb₂O₅, SrTa₂O₆, LaLuO₃ and a bismuth borate.", "electronic_dielectric_constant": 3.2, "static_dielectric_constant": 10.6, "mean_born_charges_e": {"Al": 2.94, "O": -1.99, "Ta": 5.04}}, "run_times": ["r²SCAN+rVV10 relaxation, perturbation theory with a field and Allen–Feldman sums in our DFT code, 6 runs (100 atoms): 316 to 441 s each on 16 vCPUs (AMD EPYC)."]}